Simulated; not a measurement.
{"formula": "Sr2AgZn4Al3", "space_group": "P-4m2", "property": "orbital make-up of the electronic states", "method": {"name": "r²SCAN, with Löwdin's projections of the states", "program": "our DFT code", "known_error": "In our tests on 61 crystals, our DFT code and VASP agreed within 0.05 eV on a centre and 1 point on a share nine times in ten, but another choice of orbitals often changes a share by 10 to 60% of itself, and typically moves a centre by 0.1 eV, or by 0.3 for an early metal's d and 0.7 for a metal's p."}, "notes": ["Our DFT code projects the states on free atoms' orbitals, made orthogonal by Löwdin's method, and our own script averages over energy, so counts and shares are approximate.", "A shell's centre is the mean energy of the middle 80% of its filled states, over all its element's atoms, and its marks are the means around their 10% and 90% points. Its count includes its share of the bonds, so a formally empty shell has one too.", "In our tests against measurement (in arXiv:1505.05245 and arXiv:2007.11150), r²SCAN put the d states of Zn and Cd 1.6 to 3.2 eV too high.", "Energies are from the Fermi level, and states are counted down to −12 eV, or −17 for Zn 3d and Al 3p. A shell may have gaps between its marks, so its centre is a mean and needn't be a level. Weight in a distant band can pull a mark far out, and the centre too.", "Densities of states are of both spins, and are converged to about 5%, except beside narrow peaks and in dips. Those at the Fermi level are averaged over about 0.1 eV, so beside a steep edge they take in its tail.", "The rest of the states lies in shells that aren't named, such as most elements' outer s, or in no orbital, as between the atoms. Most metals' empty p shells aren't projected on, so their neighbours' counts and shares take in part of that weight.", "The empty d shell of Sr is projected on for the shares, and not for the counts.", "The d shell of Sr is wide enough to take in part of the neighbours' states, so its weight at the Fermi level can be too high."], "values": {"filled_shells": {"Ag 4d": {"electrons_per_atom": 9.8, "centre_eV": -5.11, "lower_mark_eV": -6.2, "upper_mark_eV": -4.2}, "Zn 3d": {"electrons_per_atom": 10.0, "centre_eV": -7.48, "lower_mark_eV": -7.7, "upper_mark_eV": -7.3}, "Al 3p": {"electrons_per_atom": 3.2, "centre_eV": -2.22, "lower_mark_eV": -6.0, "upper_mark_eV": -0.4}}, "states_at_the_fermi_level_per_eV_per_atom": 0.44, "mean_states_per_eV_per_atom_in_ranges_from_the_fermi_level": {"−1.5 to 0 eV": 0.44, "−0.3 to 0 eV": 0.41, "0 to 0.3 eV": 0.44, "0 to 1.5 eV": 0.33}, "shares_at_the_fermi_level_percent": {"Al 3p": 40, "Sr 4d": 31, "Ag 4d": 1, "Zn 3d": 1, "the rest": 27}, "states_at_the_fermi_level_per_eV_per_atom_of_its_element": {"Sr 4d": 0.69, "Ag 4d": 0.059, "Zn 3d": 0.012, "Al 3p": 0.58}}, "structure": {"cell": {"a": 4.447, "c": 10.634}, "sites": [["Sr", "2g", 0, 0.5, 0.2522], ["Ag", "1a", 0, 0, 0], ["Zn", "1c", 0.5, 0.5, 0.5], ["Zn", "1d", 0, 0, 0.5], ["Zn", "2g", 0, 0.5, 0.8697], ["Al", "1b", 0.5, 0.5, 0], ["Al", "2g", 0, 0.5, 0.6278]], "relaxed_in": "r²SCAN", "starting_structure": "a calculated one from the Alexandria database"}, "ground_state": {"method": "r²SCAN", "program": "our DFT code", "energy_above_hull_meV_per_atom": 58, "magnetic_order": "none"}, "notes_on_the_results": {"notes": ["Within 1.5 eV of the Fermi level the density of states, per eV and atom and averaged over about 0.1 eV, is highest (0.51) at −0.70 eV. It stays above half of that from −2.38 to +1.38 eV, which reaches beyond those 1.5 eV. Within 1.5 eV of the Fermi level it is lowest (0.24) at +1.45 eV."]}, "run_times": {"this_property": ["Our DFT code, r²SCAN single point with density of states, 2 runs (10 atoms, 256 k-points, 1,575-point k-mesh for the density of states): 24 to 27 s each on 16 vCPUs (AMD EPYC).", "Of these, the runs added for the analysis of the shells (methods run: r²SCAN) used 6.4 vCPU-minutes.", "Of these, the runs added for the analysis of the Fermi level (methods run: r²SCAN) used 7.2 vCPU-minutes.", "A calculation may also rest on runs that weren't added for it."]}}